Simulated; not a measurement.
{"title": "A matched pair for the selective deposition of Ru: RuO₄, with CF₃COOH as the inhibitor, on Ru(0001) and on SiO₂", "precursor": "RuO₄ [ruthenium tetroxide]", "inhibitor": "CF₃COOH [trifluoroacetic acid]", "co-reactant": "H₂ [hydrogen]", "series": ["Selective deposition: RuO₄ [ruthenium tetroxide], after each inhibitor, on two surfaces. The first is bare Ru(0001), and the second is amorphous SiO₂ with 4.1 OH per nm²"], "method": "Plane-wave PAW DFT, on periodic slabs. Learned potentials quenched any glass and proposed the poses and paths, and r²SCAN+rVV10 refined the lowest, so it gives the structures, bond lengths and charges. The other functionals' energies are single points on those structures, with hybrids only where the slab has a gap. A lower pose or path may exist, and only a few sorts of first reaction were searched. On a layer those were up to three sorts at what is left of the surface, and one attack on the inhibitor.", "known_errors": "Such calculations failed our test of whether they predict a measured selectivity. A kinetic rule, which we fixed beforehand, turned their energies into a call of growth on one surface, on the other, or with no selectivity. It was right for 22 of 50 published cases (44%), where always saying “no selectivity” is right for 25. Of the 25 selective cases it got 6 and had 3 backwards, and it called 9 of the other 25 selective. Where all the functionals agreed it was right for 19 of 38. On 24 further cases it got 11, as does that same guess. This tests the slabs, the energies and that rule together, and says nothing of any one energy's accuracy. The simpler comparisons of rates that are given here weren't tested themselves, and neither they nor the methods' agreement should be read as a forecast of whether or where a film grows. Each surface is one small, ideal patch, which is taken to stay as it is. A rate is that of the most reactive site that was found, however scarce, so a face with few such sites can seem as reactive as one with many. Steps, grain boundaries, dirt, later reactions, the precursor's decomposition in the gas and the growth of nuclei are left out, so a ratio of first steps' rates isn't a film's selectivity. This method's transition states missed our check against measurements: r²SCAN+rVV10 put 18 of 19, mostly of small molecules on silicon and metals, lower against the gas than experiments do, and was off by 0.38 eV on average (76% of their mean size, or 3.7 decades in a rate at 250 °C), and rev-vdW-DF2 by 0.30 eV (59%). A second check judged r²SCAN+rVV10's mean errors by pass marks that we fixed beforehand. Its measurements are mostly of small molecules, and its desorptions mostly of weakly bound ones, near 200 K. The 55 free-energy barriers to desorption from metals were 22% off, mostly too high, which passes, but is no better than guessing one value for all (rev-vdW-DF2 was 30% off, mostly too low, and misses). Without Au and Ag r²SCAN+rVV10's error is 32%, which would miss. The 31 on bare oxides and graphite were 18% off, which passes (rev-vdW-DF2 was 29% off, and misses). The 20 prefactors of desorption were 1.5 decades off, mostly too high, which only just passes, but is no better than guessing one value for all. The 16 free-energy barriers to a first reaction on metals were 26% off, mostly too low, which misses (rev-vdW-DF2 was 26% off, mostly too low, and misses). The 14 free-energy barriers to a layer's decomposition on metals were 51% off, mostly too high, which misses, and is no better than guessing one value for all (rev-vdW-DF2 was 50% off, and misses). The worst was four times too high, in a perfect layer that left its fragments no free site, and 3 more layers gave no value. The 10 chances that a precursor reacts at a collision were 4.2 decades off, too high in 8, which misses, and is no better than guessing one value for all (rev-vdW-DF2 was 4.0 decades off, too high in 8, and misses). About half of those references are our estimates from the dose that saturates a face, whereas the calculation is for its best site. The 12 chances that H₂ or CH₄ reacts at a collision with a metal were 1.6 decades off, too high in 12, which passes (rev-vdW-DF2 was 1.0 decades off, too high in 10, and passes). The 43 full layers' densities were 27% off, which misses. On metals the outcome was right for 42 of 43 molecules that react on heating, and 18 of 27 that leave whole, which misses. Another 5 of its slowest cases hadn't ended. No rate was checked for a precursor of Mo, Ru or Hf, on a native oxide, or for any precursor on a layer. The SiO₂ slab isn't in its lowest form. The values here count from the slab as it was prepared, unless they say otherwise.", "definitions": "Energies are electronic ones, in eV, with no zero-point term. A binding energy, a top and a reaction energy count from the surface and the molecule apart, and are negative where they lie lower. A reaction's top is its highest saddle, or what stands in for one, and its products may lie higher still. Its barrier is that top above the whole molecule's bound state, as it's given. No barrier was searched between that state and the gas or a path's start, so the desorption barrier is taken as the binding's size. A reaction's values are those of the site where its path was followed, and its product may lie lower at another. A table of the fastest reaction's rates takes each method's own fastest at each temperature. But on a layer each reaction's way in from the gas was followed too, and gives the top where it's the harder step. A layer's loss counts from the intact layer, with any co-reactant apart. It's that of one of the better-held molecules, so a weaker one may go sooner, and the last ones later. A method that has no value for it is given r²SCAN+rVV10's in the fates. Those and the uptakes are a freshly dosed layer's, before any co-reactant. A star marks what is bound to the surface, and ·H a molecule or ligand that has taken up a hydrogen.", "rates": {"about": "Rates are by transition-state theory, from each named method's energies on r²SCAN+rVV10's structures, with a value for each temperature. The spread is the range of the methods' logarithms. rev-vdW-DF2 and optB88-vdW are close kin, so their agreement shows little. Gases are ideal, with their translation, rigid rotation, symmetry number and spin. Calculated vibrations are r²SCAN+rVV10's harmonic ones, of the whole molecule and of the surface's light atoms that it engages. A small imaginary one counts as real, and any under 50 cm⁻¹ is raised to that. Vibrations from the clean face are r²SCAN+rVV10's harmonic ones for the same sort of state without the inhibitor, so they leave out any entropy that crowding takes. Estimated vibrations come from a rule of ours, which turns a gas's rigid motions into soft vibrations and is fitted to calculated ones, so their prefactors are only typical ones. On 919 calculated states, most of them outside that fit, it misses the free energy's thermal part by 12% on average (about 13-fold in a rate at 280 °C), and by far more with bulky ligands, so it's shifted to match a like calculated state where there is one. Every site is taken to cover 0.2 nm², to match the calculated one, to ignore its neighbours and to trap each molecule that strikes it while it's empty. Desorption follows from that by detailed balance. “At once” marks a constant over kT/h, about 10¹³ s⁻¹, where this theory fails and no spread is given. A reaction's rate is how fast an unreacted site is converted for good, if that were its only reaction. A product can fall back until its by-product leaves, or until a further step uses it up, which is assumed to take a second. Only the time that a site spends unreacted is counted, unless a reaction's note says otherwise, so a rate can exceed that step's. A layer's group that leaves as a molecule counts as lost only once it's in the gas. An H atom that splits off an arriving molecule on a metal is assumed not to return. The rate includes the wait for a molecule, so it can't exceed the collisions, and methods that all reach that limit may still differ on the barrier. Tunnelling, other conformers and a weakly bound molecule's free gliding are left out, so the spread isn't the whole error. These are single steps on an ideal face, and not rates of growth.", "celsius": [150, 250, 350], "pressures_Pa": {"precursor": 10, "inhibitor": 100, "co-reactant": 100}}, "surfaces": {"Ru(0001)": {"is": "bare Ru(0001)", "work_function_eV": {"r²SCAN+rVV10": 5.15}}, "SiO₂": {"is": "amorphous SiO₂ with 4.1 OH per nm²", "note": "This is one patch of 1.5 nm² of one glass, whose sites differ from each other and from other patches'. It has strained small rings, and hollows about 5 Å deep.", "slab's_band_edges_from_the_vacuum_eV": {"r²SCAN+rVV10": {"highest_filled": -8.15, "lowest_empty": -1.93}, "HSE06-D3(BJ)": {"highest_filled": -9.09, "lowest_empty": -1.75}}}}, "precursor_on_the_clean_surfaces": {"Ru(0001)": {"cell": "1.01 nm², 64 atoms before the gas, 3×3 k-points and 540 eV", "doubts": ["Some of these results are doubtful; see the notes after them."], "whole_molecule": {"held_by": "9 bonds between its O and the face's Ru and 1 bond between its Ru and the face's Ru", "shortest_distances_Å": {"its O to the face's Ru": 2.13, "its Ru to the face's Ru": 2.78}, "its_most_stretched_bond": "Ru–O, by 17%", "bader_charge_of_the_bound_molecule_e": -1.9, "binding_energy_eV": {"r²SCAN+rVV10": -4.76, "rev-vdW-DF2": -4.09, "optB88-vdW": -4.15, "spread": "0.67 eV (14%)"}, "vibrations": "calculated", "desorption": {"log10_prefactor_per_second_at_250_C": 16.8, "log10_rate_constant_per_second": {"r²SCAN+rVV10": [-39.2, -28.5, -21.2], "rev-vdW-DF2": [-31.1, -21.9, -15.7], "optB88-vdW": [-31.9, -22.5, -16.2], "spread": [8.1, 6.6, 5.5]}}}, "fastest_reaction_by_r²SCAN+rVV10_at_250_C": {"equation": "RuO₄ → RuO₃* + O*", "doubts": ["Some of these results are doubtful; see the notes after them."], "sort": "scission of its Ru–O bond", "lengths_at_its_top_Å": {"Ru–O, parting": 2.31}, "bader_charge_of_the_gas's_atoms_at_its_end_e": -2.4, "reaction_energy_eV": {"r²SCAN+rVV10": -5.64, "rev-vdW-DF2": -4.83, "optB88-vdW": -4.86, "spread": "0.81 eV (14%)"}, "vibrations": "calculated", "notes_on_the_results": {"doubts": ["One of its bonds parts where no saddle was located, so its saddle is that of another stage.", "Its reaction energy is that of a lower form of the product, to which no way was calculated."]}}, "notes_on_the_results": {"doubts": ["The search for poses also met a reacted state (RuO₄ → RuO₂* + O* + O*) at about -6.7 eV in r²SCAN+rVV10, below the bound molecule and every product on the surface that is given. No path to it is given, so the molecule may be held more firmly than these values and rates suggest.", "One of its paths starts from a minimum at about -5.3 eV in r²SCAN+rVV10, which lies below the bound molecule but wasn't counted as whole. A molecule that settles there is held more firmly, and may face higher barriers, than is given."]}}, "SiO₂": {"cell": "1.45 nm², 101 atoms before the gas, 1×1 k-points and 540 eV", "whole_molecule": {"held_by": "no bond or hydrogen bond, going by distances", "shortest_distances_Å": {"its Ru to the face's O": 3.24}, "bader_charge_of_the_bound_molecule_e": -0.02, "binding_energy_eV": {"r²SCAN+rVV10": -0.64, "rev-vdW-DF2": -0.49, "optB88-vdW": -0.7, "HSE06-D3(BJ)": -0.7, "ωB97M-V": -0.62, "spread": "0.21 eV (33%)"}, "vibrations": "calculated", "desorption": {"log10_prefactor_per_second_at_250_C": 15.2, "log10_rate_constant_per_second": {"r²SCAN+rVV10": [8.9, 10.1, 10.9], "rev-vdW-DF2": [10.6, 11.5, 12.1], "optB88-vdW": [8.2, 9.5, 10.4], "HSE06-D3(BJ)": [8.2, 9.6, 10.5], "ωB97M-V": [9.1, 10.3, 11.1], "spread": [2.4, 2.0, 1.7]}}}, "fastest_reaction_by_r²SCAN+rVV10_at_250_C": {"equation": "O–H* + RuO₄ → O–RuO₃(OH)*", "doubts": ["Some of these results are doubtful; see the notes after them."], "sort": "addition of the face's O–H to its oxo ligand", "lengths_at_its_top_Å": {"O–H, parting": 1.39, "H–O, forming": 1.07, "Ru–O, forming": 2.22}, "bader_charge_of_the_gas's_atoms_at_its_end_e": -0.1, "reaction_energy_eV": {"r²SCAN+rVV10": 0.51, "rev-vdW-DF2": 0.62, "optB88-vdW": 0.41, "HSE06-D3(BJ)": 0.64, "ωB97M-V": 0.67, "spread": "0.26 eV (51%)"}, "vibrations": "calculated", "log10_prefactor_per_second_at_250_C": 11.0, "notes_on_the_results": {"doubts": ["By r²SCAN+rVV10 at 250 °C its product mostly falls back, so its rate rests on the assumed further step, and would be higher if that is quicker."]}}}}, "inhibitor_on_the_clean_surfaces": {"Ru(0001)": {"cell": "1.01 nm², 64 atoms before the gas, 3×3 k-points and 570 eV", "whole_molecule": {"held_by": "1 bond between its C and the face's Ru and 2 bonds between its O and the face's Ru", "shortest_distances_Å": {"its C to the face's Ru": 2.12, "its O to the face's Ru": 2.05}, "its_most_stretched_bond": "C–O, by 13%", "bader_charge_of_the_bound_molecule_e": -0.82, "binding_energy_eV": {"r²SCAN+rVV10": -1.41, "rev-vdW-DF2": -1.08, "optB88-vdW": -1.12, "spread": "0.33 eV (23%)"}, "vibrations": "calculated", "desorption": {"log10_prefactor_per_second_at_250_C": 18.3, "log10_rate_constant_per_second": {"r²SCAN+rVV10": [2.0, 5.2, 7.3], "rev-vdW-DF2": [6.0, 8.3, 9.9], "optB88-vdW": [5.5, 7.9, 9.6], "spread": [4.0, 3.1, 2.6]}}}, "fastest_reaction_by_r²SCAN+rVV10_at_250_C": {"equation": "CF₃COOH → O₂CCF₃* + H*", "doubts": ["Some of these results are doubtful; see the notes after them."], "sort": "scission of its O–H bond", "lengths_at_its_top_Å": {"O–H, parting": 1.38}, "bader_charge_of_the_gas's_atoms_at_its_end_e": -0.95, "vibrations": "calculated", "log10_prefactor_per_second_at_250_C": 14.3, "notes_on_the_results": {"doubts": ["Its reaction energy is that of a lower form of the product, to which no way was calculated."]}}}, "SiO₂": {"cell": "1.45 nm², 101 atoms before the gas, 1×1 k-points and 570 eV", "whole_molecule": {"held_by": "1 hydrogen bond between its H and the face's O and 1 hydrogen bond between its O and the face's H", "shortest_distances_Å": {"its H to the face's O": 1.69, "its O to the face's H": 1.75}, "its_most_stretched_bond": "O–H, by 3%", "bader_charge_of_the_bound_molecule_e": -0.03, "binding_energy_eV": {"r²SCAN+rVV10": -1.03, "rev-vdW-DF2": -0.92, "optB88-vdW": -1.11, "HSE06-D3(BJ)": -0.98, "ωB97M-V": -0.98, "spread": "0.19 eV (18%)"}, "vibrations": "calculated", "desorption": {"log10_prefactor_per_second_at_250_C": 17.8, "log10_rate_constant_per_second": {"r²SCAN+rVV10": [6.7, 8.9, 10.3], "rev-vdW-DF2": [8.0, 9.9, 11.1], "optB88-vdW": [5.7, 8.0, 9.6], "HSE06-D3(BJ)": [7.4, 9.4, 10.7], "ωB97M-V": [7.3, 9.3, 10.7], "spread": [2.3, 1.9, 1.5]}}}, "fastest_reaction_by_r²SCAN+rVV10_at_250_C": {"equation": "OH* + CF₃COOH → O₂CCF₃* + H₂O", "sort": "condensation of its O–H with the face's O–H group", "lengths_at_its_top_Å": {"O–H, parting": 1.35, "Si–O, parting": 1.81, "H–O, forming": 1.08, "Si–O, forming": 1.92}, "reaction_energy_with_the_by_product_in_the_gas_eV": {"r²SCAN+rVV10": 0.11, "rev-vdW-DF2": 0.14, "optB88-vdW": 0.03, "HSE06-D3(BJ)": 0.11, "ωB97M-V": 0.08, "spread": "0.11 eV (100%)"}, "the_same_with_the_product_settled_to_a_lower_form_which_the_rates_do_not_use_eV": {"r²SCAN+rVV10": -0.07, "rev-vdW-DF2": -0.05, "optB88-vdW": -0.14, "HSE06-D3(BJ)": -0.09, "ωB97M-V": -0.08, "spread": "0.09 eV"}, "desorption_barrier_of_the_by_product_eV": {"r²SCAN+rVV10": 0.67, "rev-vdW-DF2": 0.6, "optB88-vdW": 0.65, "HSE06-D3(BJ)": 0.63, "ωB97M-V": 0.59, "spread": "0.08 eV (12%)"}, "vibrations": "calculated", "log10_prefactor_per_second_at_250_C": 11.6}, "other_reactions": [{"equation": "CF₃COOH → O₂CCF₃* + H*, opening one of the face's Si–O bonds", "doubts": ["Some of these results are doubtful; see the notes after them."], "notes_on_the_results": {"doubts": ["At 250 °C its product mostly falls back.", "A path with a saddle 0.30 eV lower was passed over, for its poorer product or its other stages.", "Its reaction energy is that of a lower form of the product, to which no way was calculated."]}}]}}, "inhibitor_layers": {"Ru(0001)": {"form": "a layer of C₂O₂F₃ from CF₃COOH, held by O–Ru bonds (CF₃COOH → C₂O₂F₃* + ½ H₂)", "molecules_in_the_cell": 10, "molecules_per_nm2": 6.3, "height_Å": 4.9, "bonds_to_the_face": {"O–Ru": {"for_each_molecule": 2.0, "mean_Å": 2.09}}, "share_of_the_face_hidden_from_above": 0.99, "widest_opening_from_above_Å": 0.3, "widest_opening_with_one_missing_Å": 2.1, "energy_of_adding_the_first_eV": {"r²SCAN+rVV10": -1.59, "rev-vdW-DF2": -1.36, "optB88-vdW": -1.47, "spread": "0.23 eV (14%)"}, "loss_by_heat": {"equation": "C₂F₃O₂* → C₂F₃O* + O*", "doubts": ["An acid's layer on a metal may also decompose by C–F scission, which wasn't searched, and so may go far sooner than this.", "Some of these results are doubtful; see the notes after them."], "reaction_energy_eV": {"r²SCAN+rVV10": 0.89, "rev-vdW-DF2": 0.87, "optB88-vdW": 0.9, "spread": "0.03 eV (3%)"}, "vibrations": "calculated and estimated", "log10_rate_of_crossing_its_top_per_molecule_per_second": {"r²SCAN+rVV10": [-2.6, 0.4, 2.5], "rev-vdW-DF2": [-1.4, 1.4, 3.3], "optB88-vdW": [-2.1, 0.8, 2.8], "spread": [1.2, 1.0, 0.8]}, "notes_on_the_results": {"doubts": ["By r²SCAN+rVV10 at 250 °C its product mostly falls back, so its rate of crossing is an upper limit on its decomposing by this path.", "In C₂F₃O₂* → C₂F₃O* + O* nothing was followed to the gas. Its products lie where the path ended, which may be far above their lowest places. So the molecule may decompose nearly as fast as it crosses that top.", "The layer is crowded, in that its weakest molecule gains 0.7 eV less than a lone one in r²SCAN+rVV10. Any one molecule's loss can relieve that, so a fast loss may only thin the layer."]}}}, "SiO₂": {"form": "a layer of C₂O₂F₃ from CF₃COOH, held by O–Si bonds, in place of some of the face's OH (CF₃COOH + OH* → C₂O₂F₃* + H₂O)", "molecules_in_the_cell": 5, "molecules_per_nm2": 3.4, "height_Å": 2.2, "bonds_to_the_face": {"O–Si": {"for_each_molecule": 1.0, "mean_Å": 1.66}}, "hydrogen_bonds": {"the face's O–H to its O": {"for_each_molecule": 0.2, "mean_Å": 1.77}}, "share_of_the_face_hidden_from_above": 0.7, "widest_opening_from_above_Å": 3.2, "widest_opening_with_one_missing_Å": 4.5, "face's_protons_left_in_the_cell": {"O–H": 1}, "energy_of_adding_the_first_eV": {"r²SCAN+rVV10": -0.07, "rev-vdW-DF2": -0.05, "optB88-vdW": -0.14, "HSE06-D3(BJ)": -0.09, "ωB97M-V": -0.08, "spread": "0.09 eV"}, "loss_by_heat": {"equation": "C₂F₃O₂* + H* → CF₃COOH", "doubts": ["Some of these results are doubtful; see the notes after them."], "reaction_energy_with_the_by_product_in_the_gas_eV": {"r²SCAN+rVV10": 1.47, "rev-vdW-DF2": 1.15, "optB88-vdW": 1.31, "HSE06-D3(BJ)": 1.39, "ωB97M-V": 1.44, "spread": "0.32 eV (22%)"}, "vibrations": "calculated", "log10_rate_per_molecule_per_second": {"rev-vdW-DF2": [5.5, 7.8, 8.8], "optB88-vdW": [3.5, 6.3, 8.0], "HSE06-D3(BJ)": [2.6, 5.5, 7.2], "ωB97M-V": [2.0, 5.0, 6.7]}, "notes_on_the_results": {"doubts": ["Another proposed path, which might be lower, came to nothing in DFT.", "The step C₂F₃O₂* + H* → CF₃COOH uses up a cell's 1 remaining acidic H, so by itself it can take at most 1 of its 5 molecules, and only thins the layer.", "The layer is crowded, in that its weakest molecule gains 0.3 eV less than a lone one in r²SCAN+rVV10. Any one molecule's loss can relieve that, so a fast loss may only thin the layer."]}}, "loss_by_H₂": {"equation": "C₂F₃O₂* + H₂ → CF₃COOH + H*", "doubts": ["Some of these results are doubtful; see the notes after them."], "reaction_energy_with_the_by_product_in_the_gas_eV": {"r²SCAN+rVV10": 1.09, "rev-vdW-DF2": 0.88, "optB88-vdW": 1.1, "HSE06-D3(BJ)": 0.84, "ωB97M-V": 1.04, "spread": "0.26 eV (24%)"}, "vibrations": "calculated", "log10_rate_per_molecule_per_second": {"r²SCAN+rVV10": [-19.0, -14.8, -12.0], "rev-vdW-DF2": [-18.2, -14.2, -11.4], "optB88-vdW": [-19.4, -15.1, -12.3], "HSE06-D3(BJ)": [-18.9, -14.7, -11.9], "ωB97M-V": [-21.6, -16.9, -13.7], "spread": [3.4, 2.7, 2.3]}, "notes_on_the_results": {"doubts": ["The layer is crowded, in that its weakest molecule gains 0.3 eV less than a lone one in r²SCAN+rVV10. Any one molecule's loss can relieve that, so a fast loss may only thin the layer."]}}}}, "precursor_on_a_full_layer": {"Ru(0001)": {"note": "These take the layer as given, though r²SCAN+rVV10 doesn't show it to stay at 250 or 350 °C.", "not_searched": ["No attack on the inhibitor was searched, since none of the usual sorts suits it and this precursor."], "whole_molecule": {"held_by": "no bond or hydrogen bond, going by distances", "shortest_distances_Å": {"its Ru to an inhibitor's F": 3.43}, "height_of_its_Ru_above_the_undisturbed_layer's_highest_heavy_atom_Å": 2.7, "bader_charge_of_the_bound_molecule_e": 0.0, "binding_energy_eV": {"r²SCAN+rVV10": -0.3, "rev-vdW-DF2": -0.19, "optB88-vdW": -0.33, "spread": "0.14 eV (47%)"}, "vibrations": "estimated", "desorption": {"log10_rate_constant_per_second": {"r²SCAN+rVV10": ["at once", "at once", "at once"], "rev-vdW-DF2": ["at once", "at once", "at once"], "optB88-vdW": [12.8, "at once", "at once"]}}}, "notes_on_the_results": {"doubts": ["The whole precursor binds more strongly once it has entered between the inhibitors, which is listed as a reaction."]}}, "SiO₂": {"note": "These take the layer as given, though r²SCAN+rVV10 doesn't show it to stay at 150 or 250 or 350 °C.", "cell": "1.45 nm², with 126 atoms in the slab and its layer, 1×1 k-points and a cutoff of 570 eV", "not_searched": ["No attack on the inhibitor was searched, since none of the usual sorts suits it and this precursor."], "whole_molecule": {"held_by": "no bond or hydrogen bond, going by distances", "shortest_distances_Å": {"its Ru to an inhibitor's F": 3.24}, "height_of_its_Ru_above_the_undisturbed_layer's_highest_heavy_atom_Å": -0.6, "bader_charge_of_the_bound_molecule_e": 0.0, "binding_energy_eV": {"r²SCAN+rVV10": -0.47, "rev-vdW-DF2": -0.32, "optB88-vdW": -0.49, "HSE06-D3(BJ)": -0.39, "spread": "0.17 eV (36%)"}, "vibrations": "estimated", "desorption": {"log10_prefactor_per_second_at_250_C": 15.4, "log10_rate_constant_per_second": {"r²SCAN+rVV10": [11.2, 12.0, 12.5], "rev-vdW-DF2": [12.9, "at once", "at once"], "optB88-vdW": [10.9, 11.7, 12.3], "HSE06-D3(BJ)": [12.1, 12.7, "at once"], "spread": [2.0, null, null]}}}, "fastest_reaction_by_r²SCAN+rVV10_at_250_C": {"equation": "O–H* + RuO₄ → O–RuO₃(OH)*", "doubts": ["Some of these results are doubtful; see the notes after them."], "sort": "addition of the face's O–H to its oxo ligand", "lengths_at_its_top_Å": {"O–H, parting": 1.41, "H–O, forming": 1.06, "Ru–O, forming": 2.38}, "reaction_energy_eV": {"r²SCAN+rVV10": 1.25, "rev-vdW-DF2": 1.52, "optB88-vdW": 1.26, "HSE06-D3(BJ)": 1.63, "spread": "0.38 eV (30%)"}, "vibrations": "from the clean face and estimated", "log10_prefactor_per_second_at_250_C": 11.2, "notes_on_the_results": {"doubts": ["By r²SCAN+rVV10 at 250 °C its product mostly falls back, so its rate rests on the assumed further step, and would be higher if that is quicker."]}}}}, "precursor_on_a_layer_with_one_molecule_missing": {"Ru(0001)": {"note": "These take the layer as given, though r²SCAN+rVV10 doesn't show it to stay at 250 or 350 °C.", "not_searched": ["No attack on the inhibitor was searched, since none of the usual sorts suits it and this precursor."], "whole_molecule": {"held_by": "no bond or hydrogen bond, going by distances", "shortest_distances_Å": {"its Ru to an inhibitor's F": 3.36}, "height_of_its_Ru_above_the_undisturbed_layer's_highest_heavy_atom_Å": 2.2, "bader_charge_of_the_bound_molecule_e": 0.0, "binding_energy_eV": {"r²SCAN+rVV10": -0.32, "rev-vdW-DF2": -0.18, "optB88-vdW": -0.31, "spread": "0.14 eV (44%)"}, "vibrations": "estimated", "desorption": {"log10_rate_constant_per_second": {"r²SCAN+rVV10": ["at once", "at once", "at once"], "rev-vdW-DF2": ["at once", "at once", "at once"], "optB88-vdW": ["at once", "at once", "at once"]}}}, "notes_on_the_results": {"doubts": ["The whole precursor binds more strongly once it has entered between the inhibitors, which is listed as a reaction."]}}, "SiO₂": {"note": "These take the layer as given, though r²SCAN+rVV10 doesn't show it to stay at 150 or 250 or 350 °C.", "cell": "1.45 nm², with 121 atoms in the slab and its layer, 1×1 k-points and a cutoff of 570 eV", "not_searched": ["No attack on the inhibitor was searched, since none of the usual sorts suits it and this precursor."], "whole_molecule": {"held_by": "no bond or hydrogen bond, going by distances", "shortest_distances_Å": {"its Ru to the face's O": 3.08}, "height_of_its_Ru_above_the_undisturbed_layer's_highest_heavy_atom_Å": -1.6, "bader_charge_of_the_bound_molecule_e": -0.01, "binding_energy_eV": {"r²SCAN+rVV10": -0.53, "rev-vdW-DF2": -0.38, "optB88-vdW": -0.53, "HSE06-D3(BJ)": -0.51, "ωB97M-V": -0.48, "spread": "0.15 eV (28%)"}, "vibrations": "estimated", "desorption": {"log10_prefactor_per_second_at_250_C": 15.4, "log10_rate_constant_per_second": {"r²SCAN+rVV10": [10.4, 11.4, 12.0], "rev-vdW-DF2": [12.2, 12.9, "at once"], "optB88-vdW": [10.5, 11.4, 12.1], "HSE06-D3(BJ)": [10.7, 11.6, 12.2], "ωB97M-V": [11.0, 11.8, 12.4], "spread": [1.8, 1.5, null]}}}, "fastest_reaction_by_r²SCAN+rVV10_at_250_C": {"equation": "O–H* + RuO₄ → O–RuO₃(OH)*", "doubts": ["Some of these results are doubtful; see the notes after them."], "sort": "addition of the face's O–H to its oxo ligand", "lengths_at_its_top_Å": {"O–H, parting": 1.37, "H–O, forming": 1.08, "Ru–O, forming": 2.22}, "reaction_energy_eV": {"r²SCAN+rVV10": 0.59, "rev-vdW-DF2": 0.79, "optB88-vdW": 0.57, "HSE06-D3(BJ)": 0.76, "ωB97M-V": 0.73, "spread": "0.22 eV (37%)"}, "vibrations": "from the clean face and estimated", "log10_prefactor_per_second_at_250_C": 11.2, "notes_on_the_results": {"doubts": ["By r²SCAN+rVV10 at 250 °C its product mostly falls back, so its rate rests on the assumed further step, and would be higher if that is quicker."]}}}}, "comparison": {"about": "These are calculated steps on ideal slabs, and no forecast of whether or where a film grows, even where the methods agree. A rule that we built on such steps called 22 of 50 published cases of selective deposition rightly (44%), where always saying “no selectivity” gets 25. What follows comes from the same states as the rates above. The precursor's uptake is how often an empty site gains it for at least a second. Where the bound molecule stays that long, every collision is assumed to count, less any that a calculated saddle before that state turns back. Otherwise it's the collisions times the chance of its likeliest reaction that leaves its central atom there. It has a range where a product can fall back or carry that atom off, or where the whole molecule, if it ignored its neighbours, would fill most sites but leaves within a second, as the further step that uses that state up takes a second or no time. Where r²SCAN+rVV10 has a by-product leave within that second, its calculated exit is the further step, and gives no range. By our own criterion the inhibitor stays where a lone molecule takes the layer's form within 100 s at 100 Pa, and then can't return to the gas within a second. A form that loses an H to a metal, or an acidic one to a bare metallic nitride's N or a metal's adsorbed O (whose hop to the metal is assumed), stays instead unless it's over 0.2 eV uphill in free energy, with that H adsorbed or gone as H₂ at 0.1 Pa, and always where we lack the H's energy. The layer is then taken to be complete, unless heat removes one of its molecules, or takes one over the top of a scission on a metal (other than a β hydrogen's), within a second, which may only thin it, and the precursor then has no rate. Nor has it where a form that wouldn't last crosses such a top, or loses one of two fragments other than H, sooner than it returns to the gas. Otherwise, where no form stays the surface is taken to be clean, though a few molecules may still break there, and where only another form does, whose layer wasn't calculated, the precursor has no rate. A layer is full by our own cut-off on what a further molecule gains, and a missing molecule's site is as it was before the inhibitor came. Further bonds, cross-links and reactions of a molecule's leftover ligands are left out, and only a few sorts of loss were searched. A form that has given off a by-product is assumed not to return, though on a hydroxylated oxide it might, by taking a neighbouring OH's proton.", "the_inhibitor's_fate": {"Ru(0001)": {"note": "These leave out a possible way of decomposing, which wasn't searched.", "r²SCAN+rVV10": ["stays", "thins or decomposes", "thins or decomposes"], "rev-vdW-DF2": ["stays but may not fill its layer", "thins or decomposes", "thins or decomposes"], "optB88-vdW": ["stays", "thins or decomposes", "thins or decomposes"]}, "SiO₂": {"r²SCAN+rVV10": ["reacts too slowly to stay", "reacts too slowly to stay", "is thinned by heat"], "rev-vdW-DF2": ["reacts too slowly to stay", "reacts too slowly to stay", "reacts too slowly to stay"], "optB88-vdW": ["reacts too slowly to stay", "is thinned by heat", "is thinned by heat"], "HSE06-D3(BJ)": ["reacts too slowly to stay", "reacts too slowly to stay", "reacts too slowly to stay"], "ωB97M-V": ["reacts too slowly to stay", "reacts too slowly to stay", "reacts too slowly to stay"]}}, "log10_of_the_precursor's_uptake_on_Ru(0001)_over_that_on_SiO₂": {"without the inhibitor": {"r²SCAN+rVV10": ["11.3 to 23.4", "10.0 to 22.0", "9.1 to 21.1"], "rev-vdW-DF2": ["12.2 to 24.7", "10.7 to 23.1", "9.6 to 21.9"], "optB88-vdW": ["10.1 to 22.2", "9.0 to 21.1", "8.2 to 20.3"], "spread": [2.5, 2.0, 1.6]}}, "at_250_C": {"the inhibitor": "By r²SCAN+rVV10, on Ru(0001) the inhibitor thins or decomposes, and on SiO₂ it reacts too slowly to stay. On Ru(0001) heat breaks up a better-held molecule of the layer in very roughly 10^0 s (C₂F₃O₂* → C₂F₃O* + O*, +0.9 eV), though its fragments may rejoin. What that leaves can differ from the calculated gap. On SiO₂ the inhibitor would react in about 10^2.0 s, so a longer dose or a slightly lower barrier would leave some of it. By optB88-vdW, on SiO₂ it is thinned by heat.", "without the inhibitor": "By r²SCAN+rVV10, on Ru(0001) the precursor binds by 4.8 eV and stays, and is assumed to be taken up at every collision, which is an upper limit, as any barrier on its way in is left out. On SiO₂ the precursor is taken up by reacting (O–H* + RuO₄ → O–RuO₃(OH)*), at under 10^-10 s⁻¹, or at about 10^-6 s⁻¹ if that product, which can fall back, is used up at once. Its calculated uptake is at least tenfold faster on Ru(0001) by all 3 methods."}}, "run_times": {"about": "Measured hours of all the calculations that this pair draws on, most of which other records share. A card is a GPU.", "programs": ["dft", "dft", "PET-MAD-S 1.6.0", "dft-python", "simple-dftd3 1.7"], "r²SCAN+rVV10": {"core_hours": 1537.68}, "rev-vdW-DF2": {"core_hours": 344.54}, "optB88-vdW": {"core_hours": 327.49}, "HSE06-D3(BJ)": {"core_hours": 43.36, "card_hours": 0.07}, "ωB97M-V": {"core_hours": 120.08, "card_hours": 0.13}, "searches, and other runs": {"core_hours": 739.36, "card_hours": 0.24}}}